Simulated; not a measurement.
{"formula": "Zr4CuSi4", "space_group": "C2/m", "property": "relaxed structure and formation energy", "method": {"name": "r²SCAN", "program": "dft", "known_error": "On alloys and other crystals with few anions or none in our tests, it missed measured formation enthalpies by 0.05 eV per atom and volumes by 1.5% on average. Its competing phases and elements may have used one too. Put on one zero, their energies agreed within 0.13 meV per atom in nine of ten, but about one magnetic run in fifty ended in another state."}, "notes": ["A learned potential took the relaxation's first steps, and DFT finished it. No distortion of lower symmetry was looked for, except any that an order of spins or orbitals brings, so the crystal may be unstable against one.", "The hull is built from a list of measured and predicted phases of these elements, in the same method. Most of those were relaxed by a learned potential and then loosely by DFT, which in a few left the potential's cell as it was.", "In our tests the cohesive energies of 22 transition metals missed by 0.4 eV per atom on average, and a compound carries its elements' errors in proportion.", "The states at the Fermi level are averaged over about 0.1 eV.", "A label such as Zr1 counts that element's sites, in the structure's order.", "The formation energy is relative to ω-Zr (lower in r²SCAN than its usual form), fcc Cu and diamond Si.", "Our list of phases has no other structure of this formula, so none was compared."], "values": {"formation_energy_eV_per_atom": -0.893, "energy_above_hull_meV_per_atom": 0, "cohesive_energy_eV_per_atom": 5.93, "band_gap_eV": 0.0, "states_at_fermi_level_per_eV_per_atom": 0.36, "unenhanced_sommerfeld_coefficient_mJ_per_K2_per_mol_of_atoms": 0.86, "density_g_per_cm3": 5.89, "volume_Å3_per_atom": 16.95, "magnetic_order": "none", "dimensions_of_bonding": 3, "is_polar": false, "nearest_neighbours_Å": {"Cu–Si": 2.38, "Si–Si": 2.42, "Zr–Si": 2.73}, "neighbours": {"Zr1": "7 Si at 2.73 to 2.89 Å, 1 Cu at 3.12 Å and 6 Zr (3 at 3.36 and 3 at 3.44 Å)", "Zr2": "6 Si (2 at 2.74, 3 at 2.81 and 1 at 2.84 Å), 3 Cu (2 at 3.08 and 1 at 3.14 Å) and 5 Zr (2 at 3.30 and 3 at 3.36 Å)", "Cu": "4 Si at 2.38 Å and 8 Zr (4 at 3.08, 2 at 3.12 and 2 at 3.14 Å) [icosahedron]", "Si1": "2 Si at 2.42 and 2.43 Å (104° apart) and 7 Zr at 2.73 to 2.89 Å", "Si2": "2 Cu at 2.38 Å, 1 Si at 2.42 Å and 6 Zr (2 at 2.79, 3 at 2.81 and 1 at 2.84 Å)"}, "shortest_distances_of_other_pairs_Å": {"Cu–Cu": 3.78}, "lowest_mixture_of_other_formulas": [{"formula": "ZrSi", "space_group": "Cmcm", "share_of_atoms": 0.667, "formation_energy_eV_per_atom": -0.98, "structure_is_from": "the Materials Project"}, {"formula": "ZrCuSi", "space_group": "Pnma", "share_of_atoms": 0.333, "formation_energy_eV_per_atom": -0.709, "structure_is_from": "the Materials Project"}], "energy_above_that_mixture_meV_per_atom": -3}, "structure": {"cell": {"a": 9.83, "b": 3.783, "c": 8.698, "beta": 109.44}, "sites": [["Zr", "4i", 0.1085, 0, 0.3802], ["Zr", "4i", 0.2442, 0, 0.8424], ["Cu", "2a", 0, 0, 0], ["Si", "4i", 0.3876, 0, 0.386], ["Si", "4i", 0.4639, 0, 0.1482]], "relaxed_in": "r²SCAN", "before_relaxation": {"source": "a guess, made by putting other elements into another crystal's structure, and relaxing or resizing it with learned potentials", "space_group": "C2/m", "cell": {"a": 9.806, "b": 3.788, "c": 8.682, "beta": 109.57}, "sites": [["Zr", "4i", 0.1086, 0, 0.3807], ["Zr", "4i", 0.2451, 0, 0.8422], ["Cu", "2a", 0, 0, 0], ["Si", "4i", 0.3873, 0, 0.3871], ["Si", "4i", 0.4634, 0, 0.1475]]}}, "notes_on_the_results": {"notes": ["The relaxed crystal is itself among the listed phases, one built by analogy with a form of Hf₄CuSi₄.", "No lower state came from starting with parallel spins."]}, "run_times": {"relaxation_and_ground_state": ["The learned potential PET-MAD, first guess at the structure, which DFT may not use (9 atoms): 12 s on 4 vCPUs (Intel Xeon).", "r²SCAN single point, 2 runs (9 atoms): 12 s (240 k-points, light settings) and 13 s (72 k-points, spin-polarised) on 4 vCPUs (AMD EPYC).", "r²SCAN single point, 3 runs (9 atoms): from 7 s (240 k-points, spin-polarised, light settings) to 11 s (675 k-points) on 16 vCPUs (AMD EPYC), summing to 26 s.", "r²SCAN relaxation (9 atoms, 240 k-points, 5 steps): 12 s on 16 vCPUs (AMD EPYC).", "r²SCAN single point with band energies (9 atoms, 288 k-points, bands at 420 k-points): 13 s on 16 vCPUs (AMD EPYC).", "Together these used 16 vCPU-minutes."]}}